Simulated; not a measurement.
{"material": "amorphous Ge₀.₇Si₀.₃O₂ on 4H-SiC", "family": "amorphous insulators on GaN and silicon carbide", "design": {"channel": "4H-SiC", "host": "Ge", "guest": "Si", "share": 0.3, "nitrogen": 0}, "what": "one cell of amorphous Ge₀.₇Si₀.₃O₂", "formula": "Ge26O74Si11", "method": "Quenched from the melt with the learned potential PET-MAD, which also gave the vibrations, and relaxed with its cell in r²SCAN (our DFT code). The gap with vibrations is from one snapshot, so its difference from the gap at rest is noisy. A gap is at Γ. It passes over one filled level for every 20 anions, and up to as many empty ones that are spread over fewer than ten atoms. The optical permittivity is from r²SCAN in VASP.", "check_against_measurements": {"summary": "Barriers for holes were compared with 18 photoemission values from three groups, mostly of simple oxides on GaN. A change of insulator within one group's values was 0.63 eV off, against 1.03 eV for predicting no change, but among the metal oxides alone it was hardly better than predicting no change. Barriers for electrons failed the same check (1.6 eV off, no better than no change), and oxynitrides, the interface's own dipole and the other properties are unchecked.", "properties": {"barrier for holes": {"bar": "missed, with an error in a change of 0.63 eV, where 0.5 was allowed and predicting no change gives 1.03", "least_change_taken_as_resolved": "0.65 eV"}}, "failed": {"barrier for electrons": "an error in a change of 1.63 eV, against a bar of 0.50 and 1.60 for predicting no change"}}, "known_limit": "Against 12 measured cases on GaN and SiC, ten of this method's conduction edges were within about 0.8 eV, as often high as low. MgO's was about 3 eV too low, and that of an oxide of Al and Ti 1.5 eV too high. So a change in the barrier for electrons between insulators was no better than predicting none.", "caveats": ["By our own rule, a cell is partly crystallised if its cations' strongest Bragg peak is over half a perfect crystal's. Glassy ones have 0.15 to 0.4 of it, and some lie between.", "The hybrid's gaps of these glasses can miss those of real films by about 2 eV either way. Silica's is 9.9 eV against a measured 8.9 (Afanas'ev and Stesmans, 2000), and MgO's barriers on GaN are 2.3 eV for holes and 0.1 for electrons, against a measured 1.2 and 2.8 (Supardan and colleagues, 2019)."], "quench_ps": 13.8, "partly_crystallised": false, "density_g_cm3": 3.032, "optical_permittivity_zz": 2.283, "gap_ev": {"r2scan": 4.429, "hse06": 5.652, "dielectric_dependent_pbe0": 8.479, "dielectric_dependent_pbe0_with_vibrations": 8.166}, "cations": {"Ge": {"anions_around": 4.0, "median_bond_angstrom": 1.745}, "Si": {"anions_around": 4.0, "median_bond_angstrom": 1.624}}, "largest_force_left_ev_angstrom": 0.032, "structure_from_learned_potential": {"lattice_angstrom": [[12.22, 0.0, 0.0], [0.0, 12.22, 0.0], [0.0, 0.0, 12.22]], "sites_fractional": [["Ge", 0.6729, 0.9891, 0.4719], ["O", 0.4539, 0.9264, 0.2873], ["O", 0.2138, 0.1458, 0.5737], ["Si", 0.023, 0.1035, 0.3697], ["Si", 0.1135, 0.0009, 0.1731], ["Si", 0.0034, 0.7819, 0.6301], ["Si", 0.686, 0.6385, 0.7591], ["O", 0.9834, 0.4496, 0.7016], ["O", 0.3902, 0.8507, 0.8514], ["O", 0.2394, 0.981, 0.212], ["O", 0.2669, 0.8853, 0.4135], ["O", 0.0701, 0.8988, 0.0997], ["Ge", 0.7582, 0.2333, 0.1093], ["O", 0.9584, 0.5962, 0.3202], ["Ge", 0.0824, 0.0992, 0.6115], ["O", 0.5991, 0.5433, 0.7294], ["O", 0.5624, 0.0452, 0.1199], ["O", 0.6202, 0.1771, 0.7042], ["O", 0.2706, 0.7035, 0.5589], ["O", 0.0201, 0.0509, 0.4921], ["Si", 0.3553, 0.2976, 0.9173], ["O", 0.3491, 0.1095, 0.3856], ["O", 0.1189, 0.5407, 0.4724], ["O", 0.4374, 0.6873, 0.9822], ["O", 0.6557, 0.6932, 0.093], ["O", 0.9519, 0.6854, 0.5543], ["Ge", 0.8594, 0.4527, 0.7729], ["O", 0.9584, 0.4832, 0.1065], ["Ge", 0.1251, 0.2023, 0.9947], ["O", 0.2307, 0.7306, 0.9175], ["Si", 0.6473, 0.0337, 0.0161], ["O", 0.6435, 0.0505, 0.3483], ["O", 0.2639, 0.2132, 0.9635], ["O", 0.8599, 0.0621, 0.7713], ["Ge", 0.5923, 0.0514, 0.7636], ["Ge", 0.581, 0.9739, 0.2431], ["O", 0.7378, 0.2241, 0.2495], ["Ge", 0.3268, 0.9795, 0.325], ["Ge", 0.5537, 0.4898, 0.6059], ["O", 0.5067, 0.3588, 0.6349], ["O", 0.8647, 0.3871, 0.2918], ["O", 0.6432, 0.6927, 0.8718], ["O", 0.8857, 0.4096, 0.9071], ["Ge", 0.2088, 0.4572, 0.7974], ["O", 0.4112, 0.2461, 0.8074], ["O", 0.9637, 0.9261, 0.9161], ["Ge", 0.9796, 0.5819, 0.4633], ["Ge", 0.6152, 0.8381, 0.6088], ["O", 0.8076, 0.5851, 0.7782], ["O", 0.4472, 0.5706, 0.5579], ["O", 0.158, 0.3297, 0.7555], ["Ge", 0.246, 0.1928, 0.4403], ["Ge", 0.8188, 0.976, 0.6665], ["O", 0.1339, 0.175, 0.3539], ["Ge", 0.5379, 0.2849, 0.7525], ["O", 0.2716, 0.3356, 0.4284], ["O", 0.0648, 0.7367, 0.7397], ["Ge", 0.775, 0.4069, 0.538], ["O", 0.4527, 0.3187, 0.0055], ["O", 0.6594, 0.3224, 0.0642], ["O", 0.5622, 0.979, 0.5627], ["O", 0.5682, 0.5043, 0.0055], ["Si", 0.3583, 0.7264, 0.8828], ["Ge", 0.3398, 0.613, 0.6417], ["O", 0.0384, 0.151, 0.8941], ["O", 0.8915, 0.4768, 0.5004], ["O", 0.9197, 0.1808, 0.35], ["O", 0.684, 0.9385, 0.7245], ["O", 0.1099, 0.1161, 0.1064], ["Ge", 0.9709, 0.471, 0.2486], ["Ge", 0.989, 0.0361, 0.8303], ["O", 0.7881, 0.0434, 0.5437], ["O", 0.3079, 0.4204, 0.892], ["O", 0.4828, 0.8, 0.6508], ["O", 0.9968, 0.2016, 0.6677], ["O", 0.6927, 0.728, 0.6634], ["Ge", 0.7244, 0.8183, 0.0983], ["O", 0.6086, 0.3524, 0.8569], ["Ge", 0.2319, 0.8383, 0.5419], ["Ge", 0.5741, 0.6436, 0.9864], ["O", 0.3731, 0.647, 0.777], ["Ge", 0.1042, 0.6863, 0.8684], ["O", 0.7768, 0.3754, 0.6804], ["Ge", 0.1455, 0.4076, 0.4231], ["O", 0.0769, 0.3367, 0.005], ["O", 0.0299, 0.009, 0.2771], ["O", 0.7554, 0.1043, 0.0486], ["O", 0.7681, 0.2888, 0.4585], ["Si", 0.9782, 0.8445, 0.0202], ["O", 0.6798, 0.8716, 0.2238], ["O", 0.901, 0.861, 0.6621], ["Si", 0.9513, 0.3802, 0.02], ["O", 0.455, 0.027, 0.7436], ["O", 0.2813, 0.9191, 0.6482], ["O", 0.6952, 0.8446, 0.4861], ["O", 0.8887, 0.2792, 0.0787], ["O", 0.8665, 0.8198, 0.0885], ["O", 0.2525, 0.5031, 0.6684], ["O", 0.1141, 0.544, 0.8616], ["Ge", 0.0526, 0.3323, 0.659], ["O", 0.0956, 0.4083, 0.288], ["O", 0.5975, 0.0797, 0.9039], ["Ge", 0.4021, 0.8996, 0.7185], ["O", 0.6588, 0.4864, 0.51], ["O", 0.0144, 0.726, 0.9706], ["O", 0.0785, 0.0049, 0.7202], ["Si", 0.5713, 0.3749, 0.983], ["O", 0.0709, 0.328, 0.517], ["O", 0.6782, 0.9065, 0.9952], ["Si", 0.8242, 0.2705, 0.3389], ["O", 0.0907, 0.8444, 0.552]]}, "structure_after_r2scan": {"lattice_angstrom": [[12.184, 0.093, -0.119], [0.093, 12.851, -0.112], [-0.119, -0.112, 11.827]], "sites_fractional": [["Ge", 0.658, 0.0057, 0.505], ["O", 0.4639, 0.9195, 0.2835], ["O", 0.2276, 0.142, 0.5748], ["Si", 0.0283, 0.0932, 0.3658], ["Si", 0.122, 0.0038, 0.167], ["Si", 0.0215, 0.7655, 0.6142], ["Si", 0.6915, 0.6198, 0.7448], ["O", 0.9811, 0.4213, 0.6985], ["O", 0.3223, 0.8543, 0.8256], ["O", 0.2534, 0.9979, 0.1927], ["O", 0.2612, 0.8744, 0.3751], ["O", 0.09, 0.9038, 0.0892], ["Ge", 0.721, 0.261, 0.1067], ["O", 0.9556, 0.5623, 0.3188], ["Ge", 0.1017, 0.0905, 0.6126], ["O", 0.6064, 0.5283, 0.7177], ["O", 0.5608, 0.0358, 0.1226], ["O", 0.5992, 0.2058, 0.7702], ["O", 0.2986, 0.7029, 0.5283], ["O", 0.0282, 0.0483, 0.493], ["Si", 0.3389, 0.3347, 0.9625], ["O", 0.3565, 0.0936, 0.3845], ["O", 0.11, 0.5008, 0.4816], ["O", 0.4552, 0.7347, 0.9568], ["O", 0.6593, 0.7525, 0.0775], ["O", 0.9695, 0.6654, 0.5477], ["Ge", 0.8545, 0.4408, 0.7606], ["O", 0.9547, 0.4558, 0.099], ["Ge", 0.1266, 0.1968, 0.0015], ["O", 0.249, 0.6841, 0.9037], ["Si", 0.6343, 0.0499, 0.0091], ["O", 0.6237, 0.0555, 0.373], ["O", 0.2546, 0.2552, 0.0198], ["O", 0.896, 0.047, 0.7594], ["Ge", 0.5463, 0.0818, 0.7572], ["Ge", 0.5892, 0.9772, 0.2535], ["O", 0.7297, 0.2139, 0.2438], ["Ge", 0.335, 0.9728, 0.312], ["Ge", 0.5405, 0.467, 0.6042], ["O", 0.4752, 0.3649, 0.6693], ["O", 0.8681, 0.3616, 0.2915], ["O", 0.6629, 0.6762, 0.8632], ["O", 0.8607, 0.4077, 0.9015], ["Ge", 0.1972, 0.4673, 0.7949], ["O", 0.4002, 0.2676, 0.8638], ["O", 0.9826, 0.9129, 0.9014], ["Ge", 0.9741, 0.5528, 0.4675], ["Ge", 0.6326, 0.8297, 0.6457], ["O", 0.8156, 0.5713, 0.7531], ["O", 0.4384, 0.5464, 0.5474], ["O", 0.1801, 0.3444, 0.7312], ["Ge", 0.2545, 0.178, 0.4357], ["Ge", 0.8409, 0.9548, 0.6655], ["O", 0.1369, 0.1636, 0.3503], ["Ge", 0.5168, 0.3129, 0.7984], ["O", 0.2701, 0.3152, 0.4301], ["O", 0.0854, 0.7343, 0.7314], ["Ge", 0.7642, 0.3863, 0.5308], ["O", 0.4335, 0.3804, 0.0497], ["O", 0.6461, 0.3772, 0.1068], ["O", 0.5779, 0.0558, 0.6148], ["O", 0.5599, 0.554, 0.0382], ["Si", 0.3598, 0.7362, 0.8595], ["Ge", 0.3443, 0.6157, 0.6295], ["O", 0.1106, 0.1083, 0.8895], ["O", 0.8597, 0.4827, 0.5084], ["O", 0.9198, 0.1595, 0.3348], ["O", 0.7235, 0.9062, 0.728], ["O", 0.0942, 0.1184, 0.1138], ["Ge", 0.9691, 0.4438, 0.2442], ["Ge", 0.0242, 0.0181, 0.8243], ["O", 0.7977, 0.0187, 0.5413], ["O", 0.2844, 0.4397, 0.909], ["O", 0.5085, 0.8505, 0.7111], ["O", 0.0268, 0.1884, 0.6862], ["O", 0.6806, 0.7025, 0.6435], ["Ge", 0.7481, 0.8568, 0.1005], ["O", 0.5843, 0.3968, 0.8929], ["Ge", 0.2447, 0.8271, 0.51], ["Ge", 0.5831, 0.6765, 0.9828], ["O", 0.406, 0.6708, 0.7502], ["Ge", 0.1109, 0.6765, 0.8621], ["O", 0.7666, 0.362, 0.6774], ["Ge", 0.1397, 0.3773, 0.4199], ["O", 0.0419, 0.3039, 0.9712], ["O", 0.044, 0.9976, 0.2765], ["O", 0.6675, 0.1715, 0.0102], ["O", 0.7815, 0.2684, 0.4593], ["Si", 0.997, 0.8442, 0.0145], ["O", 0.7056, 0.8962, 0.2366], ["O", 0.9217, 0.8453, 0.6394], ["Si", 0.9288, 0.3616, 0.0079], ["O", 0.4056, 0.0529, 0.7508], ["O", 0.3109, 0.9209, 0.5929], ["O", 0.6298, 0.871, 0.5054], ["O", 0.8561, 0.2741, 0.0656], ["O", 0.8867, 0.8263, 0.0868], ["O", 0.2411, 0.54, 0.6815], ["O", 0.0888, 0.5422, 0.8527], ["Ge", 0.0601, 0.315, 0.6556], ["O", 0.0963, 0.3836, 0.2781], ["O", 0.5765, 0.0239, 0.888], ["Ge", 0.3851, 0.922, 0.7191], ["O", 0.6314, 0.4324, 0.4979], ["O", 0.0352, 0.7286, 0.9722], ["O", 0.1086, 0.9877, 0.7075], ["Si", 0.5538, 0.4286, 0.0228], ["O", 0.0554, 0.3033, 0.5071], ["O", 0.7367, 0.9677, 0.0174], ["Si", 0.827, 0.2494, 0.3322], ["O", 0.1054, 0.8209, 0.5304]]}, "run_times": ["r²SCAN and HSE06 on the channel's crystal in our DFT code (8 atoms): 8 s on 16 vCPUs (Intel Xeon).", "melt, quench and vibrations of the glass with PET-MAD, 6 runs (111 atoms): 1,515 to 1,641 s each on 4 vCPUs (AMD EPYC).", "r²SCAN relaxation of the glass in our DFT code, 6 runs (111 atoms): 100 to 684 s each on 16 vCPUs (AMD EPYC).", "levels of the glass in our DFT code, once with HSE06 and twice with dielectric-dependent PBE0, 6 runs (111 atoms): 326 to 715 s each on 16 vCPUs (AMD EPYC, Intel Xeon).", "melt and quench of the insulator on the channel with PET-MAD, 10 runs (288 atoms): 1,111 to 2,542 s each on 16 vCPUs (AMD EPYC).", "r²SCAN relaxation of the stack in our DFT code, 10 runs (384 atoms): 179 to 761 s each on 16 vCPUs (AMD EPYC, Intel Xeon)."]}